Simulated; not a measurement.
{"formula": "PbC2O4", "space_group": "P-1", "property": "infrared spectrum", "method": {"name": "r²SCAN+rVV10, from the harmonic vibrations at Γ and the Born charges, with the response to a field in r²SCAN", "program": "dft", "known_error": "In our tests of r²SCAN on 200 measured infrared and Raman lines of 41 crystals, half of the frequencies were within 1.6% and nine in ten within 7%, soft ones worst, but no intensity was compared with a measurement."}, "notes": ["By symmetry, the optical modes are 21Ag, seen in Raman spectra alone; and 18Au, seen in infrared spectra alone.", "Only a few kinds of bond are examined in naming a mode's motion, so it may also stretch others.", "The lines are at their harmonic, transverse frequencies. Stability away from Γ wasn't calculated. Intensities are areas, averaged over directions and for a mole of the formula as it's written. A relative one has the largest as 100, and is null where symmetry forbids the line. Only the main shares of the kinetic energy are given.", "The values leave out spin–orbit coupling.", "The remaining notes are on the crystal's structure and ground state.", "The gap in r²SCAN+rVV10 is typically 20 to 30% too narrow, by our tests."], "values": {"infrared_active_lines": 18, "strongest_line_cm-1": 1605, "its_intensity_km_per_mol": 2004, "total_intensity_km_per_mol": 4764, "highest_polar_longitudinal_frequency_cm-1": 1703, "lines": [{"frequency_cm-1": 64, "symmetry": "Ag", "relative_intensity": null, "raman_active": true, "kinetic_energy": "Pb 91%"}, {"frequency_cm-1": 77, "symmetry": "Au", "relative_intensity": 4, "raman_active": false, "kinetic_energy": "O 57%, Pb 24%, C 19%", "motion": "shifts C₂O₄ groups"}, {"frequency_cm-1": 80, "symmetry": "Ag", "relative_intensity": null, "raman_active": true, "kinetic_energy": "Pb 86%"}, {"frequency_cm-1": 94, "symmetry": "Ag", "relative_intensity": null, "raman_active": true, "kinetic_energy": "Pb 88%"}, {"frequency_cm-1": 106, "symmetry": "Au", "relative_intensity": 6, "raman_active": false, "kinetic_energy": "O 65%, C 20%", "motion": "shifts C₂O₄ groups"}, {"frequency_cm-1": 107, "symmetry": "Ag", "relative_intensity": null, "raman_active": true, "kinetic_energy": "O 83%", "motion": "turns C₂O₄ groups"}, {"frequency_cm-1": 117, "symmetry": "Au", "relative_intensity": 4, "raman_active": false, "kinetic_energy": "O 68%, C 18%", "motion": "shifts C₂O₄ groups"}, {"frequency_cm-1": 132, "symmetry": "Au", "relative_intensity": 6, "raman_active": false, "kinetic_energy": "O 59%, Pb 21%, C 20%", "motion": "shifts C₂O₄ groups"}, {"frequency_cm-1": 139, "symmetry": "Ag", "relative_intensity": null, "raman_active": true, "kinetic_energy": "O 73%, Pb 22%", "motion": "turns C₂O₄ groups"}, {"frequency_cm-1": 156, "symmetry": "Au", "relative_intensity": 6, "raman_active": false, "kinetic_energy": "O 72%, C 22%", "motion": "shifts C₂O₄ groups"}, {"frequency_cm-1": 176, "symmetry": "Ag", "relative_intensity": null, "raman_active": true, "kinetic_energy": "O 93%", "motion": "turns C₂O₄ groups"}, {"frequency_cm-1": 177, "symmetry": "Au", "relative_intensity": 0, "raman_active": false, "kinetic_energy": "O 98%", "motion": "bends C₂O₄ groups"}, {"frequency_cm-1": 198, "symmetry": "Au", "relative_intensity": 3, "raman_active": false, "kinetic_energy": "O 85%", "motion": "bends C₂O₄ groups"}, {"frequency_cm-1": 205, "symmetry": "Ag", "relative_intensity": null, "raman_active": true, "kinetic_energy": "O 93%", "motion": "turns C₂O₄ groups"}, {"frequency_cm-1": 212, "symmetry": "Ag", "relative_intensity": null, "raman_active": true, "kinetic_energy": "O 97%", "motion": "turns C₂O₄ groups"}, {"frequency_cm-1": 243, "symmetry": "Au", "relative_intensity": 2, "raman_active": false, "kinetic_energy": "O 66%, C 30%", "motion": "shifts C₂O₄ groups"}, {"frequency_cm-1": 253, "symmetry": "Ag", "relative_intensity": null, "raman_active": true, "kinetic_energy": "O 92%", "motion": "turns C₂O₄ groups"}, {"frequency_cm-1": 374, "symmetry": "Au", "relative_intensity": 2, "raman_active": false, "kinetic_energy": "O 93%", "motion": "bends C₂O₄ groups"}, {"frequency_cm-1": 395, "symmetry": "Au", "relative_intensity": 2, "raman_active": false, "kinetic_energy": "O 93%", "motion": "bends C₂O₄ groups"}, {"frequency_cm-1": 486, "symmetry": "Ag", "relative_intensity": null, "raman_active": true, "kinetic_energy": "O 89%", "motion": "bends C₂O₄ groups"}, {"frequency_cm-1": 488, "symmetry": "Au", "relative_intensity": 5, "raman_active": false, "kinetic_energy": "C 71%, O 29%", "motion": "bends C₂O₄ groups"}, {"frequency_cm-1": 502, "symmetry": "Ag", "relative_intensity": null, "raman_active": true, "kinetic_energy": "O 92%", "motion": "bends C₂O₄ groups"}, {"frequency_cm-1": 517, "symmetry": "Au", "relative_intensity": 4, "raman_active": false, "kinetic_energy": "C 68%, O 32%", "motion": "bends C₂O₄ groups"}, {"frequency_cm-1": 594, "symmetry": "Ag", "relative_intensity": null, "raman_active": true, "kinetic_energy": "O 83%, C 17%", "motion": "bends C₂O₄ groups"}, {"frequency_cm-1": 594, "symmetry": "Ag", "relative_intensity": null, "raman_active": true, "kinetic_energy": "O 82%, C 18%", "motion": "bends C₂O₄ groups"}, {"frequency_cm-1": 773, "symmetry": "Au", "relative_intensity": 5, "raman_active": false, "kinetic_energy": "O 73%, C 27%", "motion": "bends C₂O₄ groups"}, {"frequency_cm-1": 783, "symmetry": "Au", "relative_intensity": 5, "raman_active": false, "kinetic_energy": "O 74%, C 26%", "motion": "bends C₂O₄ groups"}, {"frequency_cm-1": 851, "symmetry": "Ag", "relative_intensity": null, "raman_active": true, "kinetic_energy": "C 89%", "motion": "bends C₂O₄ groups"}, {"frequency_cm-1": 853, "symmetry": "Ag", "relative_intensity": null, "raman_active": true, "kinetic_energy": "C 88%", "motion": "bends C₂O₄ groups"}, {"frequency_cm-1": 894, "symmetry": "Ag", "relative_intensity": null, "raman_active": true, "kinetic_energy": "O 71%, C 29%", "motion": "stretches C–C"}, {"frequency_cm-1": 921, "symmetry": "Ag", "relative_intensity": null, "raman_active": true, "kinetic_energy": "O 75%, C 25%", "motion": "stretches C–C"}, {"frequency_cm-1": 1325, "symmetry": "Au", "relative_intensity": 17, "raman_active": false, "kinetic_energy": "O 55%, C 45%", "motion": "stretches C–O symmetrically"}, {"frequency_cm-1": 1350, "symmetry": "Au", "relative_intensity": 6, "raman_active": false, "kinetic_energy": "O 55%, C 45%", "motion": "stretches C–O symmetrically"}, {"frequency_cm-1": 1438, "symmetry": "Ag", "relative_intensity": null, "raman_active": true, "kinetic_energy": "C 63%, O 37%", "motion": "stretches C–O symmetrically"}, {"frequency_cm-1": 1482, "symmetry": "Ag", "relative_intensity": null, "raman_active": true, "kinetic_energy": "C 67%, O 33%", "motion": "stretches C–O symmetrically"}, {"frequency_cm-1": 1596, "symmetry": "Au", "relative_intensity": 60, "raman_active": false, "kinetic_energy": "C 70%, O 30%", "motion": "stretches C–O antisymmetrically"}, {"frequency_cm-1": 1605, "symmetry": "Au", "relative_intensity": 100, "raman_active": false, "kinetic_energy": "C 69%, O 31%", "motion": "stretches C–O antisymmetrically"}, {"frequency_cm-1": 1606, "symmetry": "Ag", "relative_intensity": null, "raman_active": true, "kinetic_energy": "C 75%, O 25%", "motion": "stretches C–O antisymmetrically"}, {"frequency_cm-1": 1614, "symmetry": "Ag", "relative_intensity": null, "raman_active": true, "kinetic_energy": "C 75%, O 25%", "motion": "stretches C–O antisymmetrically"}]}, "structure": {"cell": {"a": 5.426, "b": 5.559, "c": 6.874, "alpha": 70.61, "beta": 88.91, "gamma": 67.35}, "sites": [["Pb", "2i", 0.2301, 0.0882, 0.2426], ["C", "2i", 0.148, 0.4511, 0.5476], ["C", "2i", 0.375, 0.6238, 0.0041], ["O", "2i", 0.1975, 0.5886, 0.6403], ["O", "2i", 0.1831, 0.575, 0.0881], ["O", "2i", 0.3188, 0.2361, 0.5219], ["O", "2i", 0.3746, 0.8621, 0.925]], "relaxed_in": "r²SCAN+rVV10", "starting_structure": "a calculated one from the Materials Project"}, "ground_state": {"method": "r²SCAN+rVV10", "program": "dft", "energy_above_hull_meV_per_atom": 70, "magnetic_order": "none"}, "notes_on_the_results": {"notes": ["The Born charges, as means over directions and each element's atoms, are 3.33 for Pb, 1.64 for C and −1.65 for O. A line's dipole needn't follow from the mean Born charges, since their principal values run from 0.45 to 3.54 for C and from −3.14 to −0.58 for O."]}, "run_times": {"this_property": ["r²SCAN+rVV10 finite-difference Γ-point phonons with their ground state (14 atoms, 60 k-points): 2.1 min on 16 vCPUs (Intel Xeon).", "r²SCAN DFPT permittivity and Born charges with their ground state (14 atoms, 60 k-points, further k-points of its own for the field's response): 21 s on 4 vCPUs (AMD EPYC 9R45).", "Together these used 35 vCPU-minutes."]}}